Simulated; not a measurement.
{"formula": "Ag2CrO2", "space_group": "P-3m1", "property": "magnetic ground state among collinear orders", "method": {"name": "r²SCAN+U (U = 1 eV on Cr)", "program": "dft", "known_error": "On oxides and halides with a U in our tests, it told rightly whether a magnet has a net moment or is an antiferromagnet in 158 of 184, missed measured ordered moments by 0.3 μB on average, and gave an order to 10 of 11 that really have none. Its competing phases and elements may have used one too. Put on one zero, their energies agreed within 0.13 meV per atom in nine of ten, but about one magnetic run in fifty ended in another state."}, "notes": ["The moments are spins alone, and a site's is that within a sphere whose radius is about 0.4 of its atom's shortest bond.", "The polarisation is averaged over about 0.1 eV.", "Moments that are too large can reverse the polarisation's sign, as they do in iron."], "caution": "Some of these results are doubtful; see the notes after them.", "structure": {"cell": {"a": 2.952, "c": 8.665}, "sites": [["Ag", "2d", "1/3", "2/3", 0.3692], ["Cr", "1a", 0, 0, 0], ["O", "2d", "1/3", "2/3", 0.1154]], "relaxed_in": "r²SCAN+U (U = 1 eV on Cr)", "starting_structure": "a calculated one from the Materials Cloud three-dimensional crystals database, as copied in the data set Massive Atomic Diversity"}, "values": {"magnetic_order": "ferromagnetic", "kind_of_order_is_decided_in_this_method": true, "net_moment_μB_per_formula_unit": 2.83, "magnetisation_T": 0.5, "site_moments_μB": {"Cr": 2.37}, "spin_polarisation_at_fermi_level_percent": 81, "list_of_orders": [{"order": "parallel spins", "energy_meV_per_magnetic_atom": 0}, {"order": "spins opposed in none of the Cr–Cr pairs at 2.95 Å and half at 8.67 Å", "energy_meV_per_magnetic_atom": 5.5}, {"order": "spins opposed in 1/3 of the Cr–Cr pairs at 2.95 Å and none at 8.67 Å", "energy_meV_per_magnetic_atom": 12.8}, {"order": "spins opposed in 2/3 of the Cr–Cr pairs at 2.95 Å and none at 8.67 Å", "energy_meV_per_magnetic_atom": 17.6}]}, "ground_state": {"method": "r²SCAN+U", "program": "dft", "energy_above_hull_meV_per_atom": 21}, "notes_on_the_results": {"notes": ["By their coarse meshes of k-points, the list's energies can be several meV off.", "This is the lowest state found from eight collinear starts. The list's distances and energies, per Cr, are from rougher runs with fewer k-points, on the structure relaxed from parallel spins. With the two compared states relaxed and with the full k-points, the best other state of short period lies 10.3 meV per Cr higher. An order that turns over less often, as with two layers up and two down, lies closer to parallel spins, at +5.5 meV per Cr with the full k-points, but isn't counted as the best other state. The list leaves out further states, from +18.4 up.", "The electrons with a U may settle in several states, and this is the lowest that a search found in this cell.", "The crystal comes out as a metal with its U, which suits insulators: a U favours moments, and an order of charges or orbitals that would open a gap can be missed."]}}